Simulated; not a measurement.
{"formula": "FrRu2O8", "space_group": "R-3m", "property": "Mössbauer parameters", "of": {"nucleus": "99Ru"}, "method": {"name": "r²SCAN", "program": "dft", "known_error": "In our tests its isomer shifts missed 11 measured ones by 0.06 mm/s on average, of a range of 1.9."}, "notes": ["The parameters are for atoms at rest. Velocities are for the γ ray of 89.4 keV. The coupling is eQVzz, for the excited level's tabulated quadrupole moment Q of +231 mb (Stone, IAEA, INDC(NDS)-0833, 2021).", "The hyperfine field rests on the calculated magnetic order, leaves out its orbital and dipolar parts, which can be as large, and isn't given as a value. In our tests on two oxides, with parallel spins, it was 0.9 and 2.9 times the measured one.", "The isomer shift is against Ru metal, from the density at the nucleus by a straight line that is fitted to the measured shifts of 11 sites. Four of those are complex ions, which we calculated in salts of our own choice. We haven't compared this nucleus's calculated couplings with measured ones.", "The gradients are those of the magnetic state, whose order, uneven filling of the orbitals or slight distortion can give a site a gradient or an asymmetry that the structure's symmetry forbids.", "The values leave out spin–orbit coupling.", "The remaining notes are on the crystal's structure and ground state.", "Nearly all the compounds of Fr from which the hull is built are copies of like elements' compounds, so a missing competing phase is likelier than usual.", "Without a U, r²SCAN can turn an insulating oxide or halide with moments into a metal.", "r²SCAN can give a metal moments that are too large, or that the real one lacks, and can choose the wrong order."], "values": {"sites": {"Ru": {"isomer_shift_mm_per_s": 0.92, "quadrupole_coupling_mm_per_s": -0.17, "Vzz_1e21_V_per_m2": -2.22, "asymmetry": 0.0, "Vzz_axis": "along c (towards a neighbouring O)", "contact_hyperfine_field_T": null}}}, "structure": {"cell": {"a": 5.885, "c": 21.353}, "sites": [["Fr", "3a", 0, 0, 0], ["Ru", "6c", 0, 0, 0.2295], ["O", "6c", 0, 0, 0.1495], ["O", "18h", 0.1564, 0.8436, 0.2574]], "relaxed_in": "r²SCAN", "starting_structure": "a guess, made by putting other elements into another crystal's structure, with its cell estimated from like compounds, by learned potentials and a fit to DFT's volumes"}, "ground_state": {"method": "r²SCAN", "program": "dft", "energy_above_hull_meV_per_atom": 25, "magnetic_order": "ferromagnetic"}, "notes_on_the_results": {"notes": ["At Ru the calculation gives a contact hyperfine field of −9.5 T, counted as positive along the crystal's net spin moment.", "By Löwdin's projections, Ru's d orbitals hold 5.83 electrons, and dxy + dx²−y² − (dxz + dyz)/2 − dz² is 0.00, with z along the axis of Vzz. These counts move charge from anions to cations, so they compare only between sites with like neighbours, and to about 0.03 electron. A positive imbalance makes Vzz more positive, but uneven p orbitals, which aren't counted, often outweigh it.", "The remaining notes are on the crystal's structure and ground state.", "The crystal's relaxation began in space group C2/m with 11 atoms in the primitive cell, and ended within 0.03 Å of the higher symmetry of space group R-3m.", "The ground state's Fermi level lies about 0.2 eV above a gap of about 2.6 eV, with 1 electron between them for every 11 atoms."]}, "run_times": {"this_property": ["r²SCAN single point with electric field gradients, 2 runs (11 atoms, spin-polarised): 65 s (420 k-points) and 2.0 min (945 k-points) on 16 vCPUs (Intel Xeon).", "r²SCAN single point (11 atoms, 576 k-points, spin-polarised): 97 s on 16 vCPUs (Intel Xeon).", "Together these used 75 vCPU-minutes."]}}